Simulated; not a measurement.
{"formula": "HfTi3Sb2", "space_group": "I4mm", "property": "electric field gradients and quadrupole couplings", "method": {"name": "r²SCAN", "program": "dft", "known_error": "In our tests on 74 crystals, 83 quadrupole couplings of various elements lay typically 10% from the measured ones, and within 25% four times in five, though small ones can be far off."}, "notes": ["The gradients are for atoms at rest. Vzz is the tensor's principal value of largest size. A coupling is the size of eQVzz/h, for the isotope's tabulated quadrupole moment Q (Stone, IAEA, INDC(NDS)-0833, 2021). A site's number counts its element's sites in the structure's order.", "Spin–orbit coupling is left out, which can move the gradients at and beside Hf and Sb. In our tests it moved some heavy elements' by next to nothing, and Bi's in Bi₂Se₃ by over half."], "caution": "Some of these results are doubtful; see the notes after them.", "values": {"sites": {"Hf": {"Vzz_1e21_V_per_m2": -18.3, "asymmetry": 0.0, "isotope": "177Hf", "quadrupole_coupling_size_MHz": 1487, "highest_NQR_line_MHz": 319}, "Ti1": {"Vzz_1e21_V_per_m2": -4.46, "asymmetry": 0.0, "isotope": "49Ti", "quadrupole_coupling_size_MHz": 26.6, "highest_NQR_line_MHz": 5.7}, "Ti2": {"Vzz_1e21_V_per_m2": -2.99, "asymmetry": 0.32, "isotope": "49Ti", "quadrupole_coupling_size_MHz": 17.8, "highest_NQR_line_MHz": 3.78}, "Sb1": {"Vzz_1e21_V_per_m2": 2.69, "asymmetry": 0.0, "Vzz_axis": "along c (towards a neighbouring Ti)", "isotope": "121Sb", "quadrupole_coupling_size_MHz": 35.3, "highest_NQR_line_MHz": 10.6}, "Sb2": {"Vzz_1e21_V_per_m2": -3.64, "asymmetry": 0.0, "Vzz_axis": "along c (towards a neighbouring Hf)", "isotope": "121Sb", "quadrupole_coupling_size_MHz": 47.9, "highest_NQR_line_MHz": 14.4}}}, "structure": {"cell": {"a": 3.941, "c": 15.1}, "sites": [["Hf", "2a", 0, 0, 0], ["Ti", "2a", 0, 0, 0.3513], ["Ti", "4b", 0, 0.5, 0.1774], ["Sb", "2a", 0, 0, 0.5414], ["Sb", "2a", 0, 0, 0.8116]], "relaxed_in": "r²SCAN", "starting_structure": "a calculated one, made by putting other elements into a structure from the Materials Project or the Crystallography Open Database and relaxing it with the learned potential PET-OMat"}, "ground_state": {"method": "r²SCAN", "program": "dft", "energy_above_hull_meV_per_atom": 22, "magnetic_order": "none"}, "notes_on_the_results": {"notes": ["By Löwdin's projections, Sb1's p orbital along the axis of Vzz holds 1.29 electrons, and the two across it 1.26 each on average; Sb2's p orbital along the axis of Vzz holds 1.32 electrons, and the two across it 1.29 each on average. These counts move charge from anions to cations, so they compare only between sites with like neighbours, and to about 0.03 electron. In our tests an imbalance of under 0.2 electron followed the gradient poorly.", "At Hf, Ti1 and Ti2, a coarser mesh of k-points may change the gradient by up to a quarter, or by 0.04 × 10²¹ V/m² where it is small."]}, "run_times": {"this_property": ["r²SCAN single point with electric field gradients (6 atoms, 3,456 k-points): 25 s on 16 vCPUs (AMD EPYC).", "r²SCAN single point with electric field gradients (6 atoms, 1,728 k-points): 45 s on 4 vCPUs (AMD EPYC).", "r²SCAN single point (6 atoms, 784 k-points): 33 s on 4 vCPUs (AMD EPYC).", "Together these used 12 vCPU-minutes."]}}